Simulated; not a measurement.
{"formula": "LuCo3B2", "space_group": "P6/mmm", "property": "surface energy and work function", "of": {"face": "(1 1 -2 0)", "terminations": ["LuCoB2, with 2 Co at 1.24 Å beneath it as cut", "2 Co, with LuCoB2 at 1.24 Å beneath it as cut"]}, "method": {"name": "r²SCAN on a slab", "program": "dft", "known_error": "In our r²SCAN tests on four faces of Fe and Ni, work functions were 0.25 to 1.0 eV too low, and Fe's mean surface energy matched measurement; other magnets' are untested."}, "notes": ["The slab was started in the crystal's magnetic order, and no other was tried at the face.", "The surface stress is rough: in our test on one face of a metal, it went from 0.8 to 1.9 N/m with the mesh and the thickness.", "The moments are sizes, for each element's outermost atoms, however deep those lie. Each is within a sphere whose radius is about 0.4 of its atom's shortest bond, so a change in that bond at the face changes the value by that alone.", "The cut breaks 31.7 Lu–Co (2.89 Å), 15.9 Co–B (2.05 Å), 15.9 Co–Co (2.49 Å) and 15.9 Lu–B (2.87 Å) bonds per nm², for the two new faces together.", "The slab's two sides differ, so its energy and stress are their means, and any pair of numbers is in the order of the terminations.", "The slab is bare and stoichiometric. A learned potential (PET-OMat) chose its cut and starting positions, from which r²SCAN relaxed it, with its middle held. A reconstruction may have been missed, and no other thickness was tried.", "The remaining notes are on the crystal's structure and ground state.", "r²SCAN puts the magnetic metals Cr, Fe and Co too low in energy beside many of their compounds, so one that has been made can seem unstable, most of all where that element is among its competing phases.", "r²SCAN can give a metal moments that are too large, or that the real one lacks, and can choose the wrong order."], "structure": {"cell": {"a": 4.972, "c": 2.929}, "sites": [["Lu", "1a", 0, 0, 0], ["Co", "3g", 0.5, 0, 0.5], ["B", "2c", "1/3", "2/3", 0]], "relaxed_in": "r²SCAN", "starting_structure": "a measured one from the Crystallography Open Database", "slab": {"atoms": 60, "thickness_A": 12.4, "surface_cell": {"a": 5.86, "b": 8.61, "gamma": 90.0}}}, "values": {"mean_surface_energy_J_per_m2": 2.88, "work_function_eV": [3.41, 4.22], "mean_tensile_surface_stress_averaged_over_directions_N_per_m": -1.9, "outer_atoms_move_out_from_slab_middle_A": [{"B": {"least": -0.59, "greatest": -0.27}, "Lu": -0.24, "Co": -0.18}, {"Co": -0.03}], "moment_within_spheres_of_topmost_atoms_μB": [{"Co": 0.89}, {"Co": 1.39}], "their_moment_within_spheres_in_the_crystal_μB": [{"Co": 0.58}, {"Co": 0.46}]}, "ground_state": {"method": "r²SCAN", "program": "dft", "energy_above_hull_meV_per_atom": 7, "magnetic_order": "ferrimagnetic", "kind_of_order_is_decided_in_this_method": false}, "notes_on_the_results": {"notes": ["Relaxing forms new B–B bonds of 1.82 Å, and doubles the face's cell.", "Another cut of this face gives 2.8 J/m²."]}, "run_times": {"this_property": ["The learned potential PET-OMat, first guess at the structure, which DFT may not use (6 atoms): 10 s on 4 vCPUs (Intel Xeon).", "The learned potential PET-OMat, screening and relaxations of candidate slabs, 3 runs (at most 96 atoms): from 49 s (1 face) to 2.7 min (11 faces) on 16 vCPUs (Intel Xeon), summing to 4.4 min.", "r²SCAN relaxation in a fixed cell, 5 runs (spin-polarised, cell with vacuum): from 70 s (24 atoms, 64 k-points, 5 steps) to 8.8 min (60 atoms, 35 k-points, 8 steps) on 16 vCPUs (Intel Xeon), summing to 27 min.", "r²SCAN single point, 10 runs (spin-polarised): from 15 s (6 atoms, 2,783 k-points) to 9.8 min (60 atoms, 60 k-points, cell with vacuum) on 16 vCPUs, summing to 33 min.", "Together these used 17 vCPU-hours.", "These runs were for 5 cuts of its faces together."]}}